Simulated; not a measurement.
{"formula": "Na3LiHf2Se6", "space_group": "C2/m", "property": "refractive index and optical absorption", "method": {"name": "r²SCAN by independent particles, moved to HSE06's gap, without excitons, local fields, phonons or spin–orbit coupling", "program": "dft", "known_error": "In our tests on 54 crystals with direct gaps over 1.2 eV, it missed the refractive index measured below the gap by 3% on average, while Abbe numbers were about a quarter too high, and absorption near the edge was often only half the measured."}, "notes": ["The onsets share the error of HSE06's gap. In our tests on 150 semiconductors to which it gave 1 to 4 eV, HSE06 missed the measured gap by 0.3 eV on average, and was up to about 1 eV too narrow in ionic ones.", "Coordinates of k are in the reciprocal axes of the conventional cell.", "The remaining notes are on the crystal's structure and ground state.", "The gap in r²SCAN is typically 20 to 30% too narrow, by our tests.", "With spin–orbit coupling a gap in r²SCAN is usually too narrow, so it needn't be nearer the real one than the gap without."], "structure": {"cell": {"a": 6.805, "b": 11.792, "c": 7.219, "beta": 108.37}, "sites": [["Na", "2a", 0, 0, 0], ["Na", "4g", 0, 0.3387, 0], ["Li", "2d", 0, 0.5, 0.5], ["Hf", "4h", 0, 0.1677, 0.5], ["Se", "4i", 0.225, 0, 0.7192], ["Se", "8j", 0.2481, 0.3257, 0.7202]], "relaxed_in": "r²SCAN", "starting_structure": "a calculated one from the Alexandria database"}, "values": {"refractive_index_at_long_wavelengths": 2.54, "electronic_permittivity": 6.48, "refractive_index_at_589_nm": 2.82, "refractive_index_at_589_nm_by_polarisation": {"perpendicular to the ab plane": 2.61, "along b": 2.91, "along a": 2.93}, "birefringence_at_long_wavelengths": 0.188, "birefringence_at_589_nm": 0.316, "abbe_number": null, "onset_of_direct_absorption_at_1_per_μm_eV": 2.84, "onset_above_band_gap_eV": 0.59, "onset_of_direct_absorption_at_10_per_μm_eV": 2.95, "direct_absorption_at_589_nm_per_μm": 0, "efficiency_of_an_ideal_solar_cell_0.5_μm_thick_by_direct_absorption_percent": 5.4}, "ground_state": {"method": "r²SCAN", "program": "dft", "energy_above_hull_meV_per_atom": 0, "magnetic_order": "none"}, "notes_on_the_results": {"notes": ["Every transition is moved up by 0.44 eV, which makes the least direct gap 2.45 eV, as in HSE06. The band gap in HSE06 is 2.25 eV, and without phonons nothing is absorbed between the two.", "The transition across r²SCAN's least direct gap, at the zone-boundary point k = (0, 1, 0), is forbidden or nearly so: its Kane energy 2|p|²/m is under 0.01 eV. The first transition at that point whose mean Kane energy is 1 eV or more lies 0.40 eV higher.", "Direct absorption that is under 1 per μm, but can still matter in a thick piece, begins at the least direct gap of 2.45 eV.", "The polarisations' onsets lie close together: their spread, from where one reaches 1 per μm to where all do, is 0.04 eV.", "Up to 9 eV, the mean ε₂, smoothed by 0.1 eV, has peaks of 8.7 at 3.1 eV, 9.1 at 3.8 eV, 7.9 at 5.9 eV and 6.9 at 8.0 eV.", "The mean index rises by 0.3278 from 656 to 486 nm, for an Abbe number of 5.6, which doesn't count, since the crystal absorbs at or near those wavelengths.", "Sunlight (AM1.5G) offers 9.8 mA/cm² above the band gap of 2.25 eV, of which a film 500 nm thick on a mirror, with no reflection at its front, absorbs 3.1 by direct transitions. With only the radiative loss of a perfect absorber with that gap, a film's efficiency would be 5.4%.", "Spin–orbit coupling, which is left out, narrows the band gap by 0.18 eV, but hardly changes the least direct one."]}, "run_times": {"this_property": ["HSE06 single point with band energies (12 atoms, 36 k-points, bands at 3 k-points): 24 s on 16 vCPUs (AMD EPYC).", "r²SCAN single point with independent-particle optics (12 atoms, 4×4×4 k-mesh, 151 bands, k·p interpolation between the k-points): 2.1 min on 4 vCPUs (Intel Xeon).", "r²SCAN single point with independent-particle optics (12 atoms, 4×4×4 k-mesh, 1 k-point for the optics, 31 empty bands): 42 s on 4 vCPUs (Intel Xeon).", "Together these used 18 vCPU-minutes."]}}